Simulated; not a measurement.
{"material": "amorphous Sc₂Zr₂O₇ on monolayer WSe₂", "family": "amorphous insulators on monolayer channels", "design": {"channel": "WSe2", "host": "Sc", "guest": "Zr", "share": 0.5, "nitrogen": 0}, "what": "one periodic stack of amorphous Sc₂Zr₂O₇ and monolayer WSe₂, with two interfaces", "formula": "Sc22W12Zr22H8O81Se24", "method": "A stack is periodic, with one perfect trigonal prismatic sheet of 12 formula units between the two faces of a film of the insulator. The film was melted and quenched alone by the learned potential PET-MAD, with every mass set to 25 u, and four hydrogens on each face, which extra anions balance (two H₂O in an oxide). Restraints kept it within 21 Å, the anions apart, and each hydrogen on an anion near its face. That potential, with D3's dispersion, laid the sheet on the film and set the stack's height. Then r²SCAN+rVV10 relaxed its atoms for up to about eight steps at Γ, and r²SCAN at one other k-point lined up the sheet and the film's middle by the potentials at their atoms. The insulator's edges are medians over 6 cells of the glass alone, which PET-MAD quenched and r²SCAN relaxed. They are from PBE0 with 1/ε∞ of exact exchange, in one snapshot of PET-MAD's zero-point and 300 K vibrations. The sheet is cut from the 2H crystal, as r²SCAN+rVV10 relaxes that. Its edges are the free sheet's in HSE06, each moved as spin–orbit coupling moves r²SCAN's. The code is our DFT code, but for the crystal, the spin–orbit shifts and the glass's ε∞, which are VASP's.", "check_against_measurements": {"summary": "This method failed its check, against 20 barriers for holes by photoemission on MoS₂ and WS₂ of one or more layers. A change of insulator was 1.31 eV off (root mean square), where 0.5 was allowed and predicting no change gives 1.28. The values were 1.0 eV off, and the worst, one each of TiO₂ and ZnO, 2.5 eV. Three changes of channel on silica were 0.95 eV off, against 0.57. Six conduction edges by internal photoemission were from 0.4 eV too low to 1.4 eV too high. These figures are from before hydrogen was tethered to the anions in the melt. The channel's gap, which the barrier for electrons subtracts, is unchecked, as are the density, the permittivity and the bonds.", "properties": {}}, "caveats": ["The barriers rest on the dipoles of the film's faces, which the potential and the assumed amount of hydrogen set, and the standard errors leave that out. The potential feels no long-range field, and nothing keeps a film unpolarised. So a stack's barriers are for the film's middle, between faces whose own can differ by 2 eV. An insulator that is grown on a sheet may meet it quite differently, and its screening of the sheet's gap isn't included.", "A stack has a gap if r²SCAN gives it over 0.3 eV at its one k-point. The others are averaged in, and the mean is unsound if they are the majority.", "By our own rule, a cell is partly crystallised if its cations' strongest Bragg peak is over half a perfect crystal's. Glassy ones have 0.15 to 0.4 of it, and some lie between.", "The hybrid's gaps of these glasses can miss those of real films by about 2 eV either way. Silica's is 9.9 eV against a measured 8.9 (Afanas'ev and Stesmans, 2000).", "The quick quench leaves defects in some films, such as molecules of water, or silicon with under four anions."], "this_stack": {"electron_barrier_ev": 1.687, "hole_barrier_ev": 2.347, "r2scan_gap_at_one_k_point_ev": 2.297}, "mean_of_all_stacks": {"electron_barrier_ev": 1.65, "hole_barrier_ev": 2.384, "percent_with_a_gap": 100.0}, "partly_crystallised": false, "strongest_bragg_peak_of_the_cations": 0.359, "closest_pair_across_without_hydrogen": {"atoms": "Se–O", "angstrom": 3.06}, "hydrogens_on_no_anion": 0, "oxygens_with_two_or_more_hydrogens": 0, "quench_ps": 14.4, "structure_from_learned_potential": {"lattice_angstrom": [[11.424, 0.0, 0.0], [-5.712, 9.894, 0.0], [0.0, 0.0, 24.902]], "sites_fractional": [["W", 0.1789, 0.6865, 0.065], ["Se", 0.8445, 0.3511, 0.999], ["Se", 0.8435, 0.3508, 0.1314], ["W", 0.3446, 0.0185, 0.0655], ["Se", 0.0113, 0.6852, 0.9984], ["Se", 0.0113, 0.6869, 0.1308], ["W", 0.1779, 0.1849, 0.0656], ["Se", 0.8441, 0.8517, 0.9985], ["Se", 0.8446, 0.851, 0.1324], ["W", 0.3464, 0.518, 0.0651], ["Se", 0.0115, 0.1846, 0.9988], ["Se", 0.0115, 0.1848, 0.1325], ["W", 0.5111, 0.8514, 0.0657], ["Se", 0.1785, 0.5183, 0.9988], ["Se", 0.1808, 0.5199, 0.131], ["W", 0.5105, 0.3507, 0.0655], ["Se", 0.1785, 0.0189, 0.9986], ["Se", 0.1774, 0.0179, 0.1324], ["W", 0.6779, 0.6847, 0.0653], ["Se", 0.3445, 0.3508, 0.9984], ["Se", 0.3445, 0.3514, 0.1325], ["W", 0.8457, 0.0182, 0.0659], ["Se", 0.5117, 0.6853, 0.9985], ["Se", 0.5123, 0.6851, 0.1319], ["W", 0.6762, 0.1845, 0.0657], ["Se", 0.3458, 0.8522, 0.9986], ["Se", 0.3443, 0.8517, 0.1323], ["W", 0.8438, 0.5185, 0.0651], ["Se", 0.5109, 0.1845, 0.9985], ["Se", 0.5102, 0.1844, 0.1327], ["W", 0.0111, 0.8528, 0.065], ["Se", 0.6772, 0.5176, 0.9985], ["Se", 0.6776, 0.5178, 0.1321], ["W", 0.0117, 0.3507, 0.0655], ["Se", 0.6793, 0.0192, 0.0], ["Se", 0.6779, 0.018, 0.1325], ["Sc", 0.238, 0.3602, 0.6629], ["O", 0.6705, 0.5455, 0.4765], ["O", 0.0948, 0.9153, 0.8637], ["O", 0.436, 0.0537, 0.6112], ["O", 0.8428, 0.2285, 0.7354], ["Sc", 0.7535, 0.6902, 0.3299], ["O", 0.1029, 0.6126, 0.6502], ["O", 0.7112, 0.8149, 0.4236], ["O", 0.7693, 0.9598, 0.5799], ["O", 0.3229, 0.1457, 0.8113], ["Zr", 0.8505, 0.4946, 0.2802], ["Sc", 0.9915, 0.2317, 0.4415], ["O", 0.0423, 0.4283, 0.4303], ["Sc", 0.5817, 0.9621, 0.5873], ["O", 0.0581, 0.0995, 0.5954], ["Sc", 0.7715, 0.9331, 0.4923], ["O", 0.7621, 0.6949, 0.5675], ["O", 0.2024, 0.4342, 0.3426], ["Sc", 0.8783, 0.7004, 0.5067], ["Zr", 0.1294, 0.0152, 0.3555], ["Zr", 0.932, 0.1825, 0.5831], ["O", 0.0205, 0.8878, 0.7463], ["Zr", 0.3652, 0.3882, 0.367], ["O", 0.0358, 0.3631, 0.537], ["O", 0.8334, 0.1467, 0.3146], ["Sc", 0.7875, 0.978, 0.3664], ["O", 0.6341, 0.0302, 0.6655], ["O", 0.7638, 0.9127, 0.7909], ["Zr", 0.6592, 0.1472, 0.32], ["O", 0.3898, 0.6151, 0.2576], ["O", 0.8026, 0.63, 0.2636], ["Zr", 0.3529, 0.8974, 0.3617], ["O", 0.5743, 0.0148, 0.7694], ["O", 0.88, 0.5093, 0.5623], ["O", 0.2307, 0.5969, 0.4937], ["O", 0.9376, 0.8133, 0.3661], ["O", 0.1589, 0.1912, 0.7178], ["O", 0.4817, 0.623, 0.5143], ["Sc", 0.5684, 0.5344, 0.5584], ["Zr", 0.0221, 0.692, 0.3779], ["O", 0.2697, 0.0589, 0.5297], ["O", 0.2833, 0.0235, 0.7185], ["Zr", 0.8146, 0.7933, 0.7438], ["O", 0.5396, 0.2516, 0.7062], ["O", 0.1659, 0.255, 0.4773], ["Zr", 0.0195, 0.5155, 0.5008], ["Sc", 0.0883, 0.0642, 0.5104], ["Zr", 0.722, 0.7957, 0.6279], ["O", 0.0307, 0.3096, 0.6491], ["O", 0.5364, 0.5746, 0.3524], ["Sc", 0.231, 0.5741, 0.403], ["Zr", 0.1785, 0.5331, 0.2769], ["Zr", 0.4661, 0.0325, 0.6908], ["O", 0.0661, 0.73, 0.5419], ["O", 0.9275, 0.8855, 0.4951], ["O", 0.6005, 0.3774, 0.5997], ["O", 0.5696, 0.9458, 0.35], ["O", 0.1636, 0.8562, 0.3319], ["Sc", 0.2344, 0.8922, 0.5737], ["O", 0.933, 0.1127, 0.5077], ["Sc", 0.5502, 0.6365, 0.4402], ["Zr", 0.4117, 0.2159, 0.5797], ["O", 0.3402, 0.0733, 0.3683], ["O", 0.3551, 0.816, 0.5621], ["Sc", 0.4935, 0.609, 0.7201], ["O", 0.0284, 0.0308, 0.2808], ["Sc", 0.5728, 0.8561, 0.8137], ["Zr", 0.957, 0.4003, 0.6996], ["O", 0.5319, 0.7722, 0.6124], ["O", 0.2834, 0.4775, 0.5942], ["Zr", 0.9657, 0.6555, 0.6252], ["O", 0.2456, 0.8104, 0.7925], ["Zr", 0.2575, 0.6787, 0.7432], ["O", 0.4609, 0.0234, 0.2865], ["O", 0.4245, 0.688, 0.7805], ["O", 0.3075, 0.5591, 0.6906], ["Sc", 0.3531, 0.2232, 0.7329], ["O", 0.2993, 0.2101, 0.6397], ["O", 0.704, 0.8264, 0.309], ["Zr", 0.6414, 0.4602, 0.6848], ["Sc", 0.6397, 0.1164, 0.461], ["O", 0.1999, 0.742, 0.4171], ["O", 0.7484, 0.1769, 0.574], ["O", 0.7891, 0.5259, 0.3596], ["O", 0.3074, 0.711, 0.326], ["O", 0.167, 0.0389, 0.4363], ["Sc", 0.0496, 0.2164, 0.3049], ["Sc", 0.5049, 0.7425, 0.3279], ["O", 0.5483, 0.869, 0.8873], ["O", 0.3406, 0.4749, 0.431], ["O", 0.0179, 0.5361, 0.2292], ["O", 0.1031, 0.8704, 0.6312], ["O", 0.8845, 0.9661, 0.682], ["O", 0.4372, 0.727, 0.4133], ["O", 0.2343, 0.2193, 0.3282], ["Zr", 0.2687, 0.4362, 0.5149], ["Sc", 0.7198, 0.3254, 0.5549], ["Zr", 0.0894, 0.0281, 0.6698], ["Zr", 0.1808, 0.9377, 0.7936], ["O", 0.6518, 0.7956, 0.7057], ["Sc", 0.3288, 0.669, 0.6203], ["Sc", 0.7622, 0.0368, 0.7223], ["O", 0.4241, 0.4118, 0.7135], ["O", 0.6446, 0.2245, 0.3909], ["O", 0.7081, 0.3069, 0.2721], ["O", 0.9969, 0.1075, 0.3805], ["Zr", 0.3715, 0.1306, 0.4466], ["O", 0.5908, 0.9408, 0.5042], ["O", 0.3969, 0.3562, 0.5352], ["O", 0.794, 0.3413, 0.4782], ["O", 0.8367, 0.709, 0.6691], ["O", 0.7835, 0.086, 0.4317], ["O", 0.5752, 0.5745, 0.6414], ["O", 0.08, 0.5132, 0.7557], ["O", 0.4252, 0.979, 0.4427], ["O", 0.0274, 0.5553, 0.327], ["O", 0.6707, 0.5911, 0.7503], ["O", 0.3557, 0.8229, 0.6839], ["O", 0.9222, 0.5958, 0.4495], ["Zr", 0.7041, 0.4182, 0.4287], ["O", 0.1009, 0.3522, 0.2475], ["O", 0.8286, 0.4703, 0.6742], ["Sc", 0.397, 0.797, 0.4831], ["O", 0.5419, 0.213, 0.5041], ["O", 0.4762, 0.3277, 0.4126], ["H", 0.9979, 0.478, 0.1982], ["H", 0.4216, 0.5771, 0.2307], ["H", 0.4159, 0.0662, 0.2697], ["H", 0.9476, 0.9561, 0.2661], ["H", 0.0672, 0.9171, 0.8999], ["H", 0.615, 0.1009, 0.7876], ["H", 0.6009, 0.9153, 0.9184], ["H", 0.3099, 0.1787, 0.845]]}, "structure_after_r2scan": {"lattice_angstrom": [[11.424, 0.0, 0.0], [-5.712, 9.894, 0.0], [0.0, 0.0, 24.902]], "sites_fractional": [["W", 0.1964, 0.6987, 0.0627], ["Se", 0.8633, 0.3639, 0.9957], ["Se", 0.861, 0.3625, 0.1284], ["W", 0.3632, 0.0306, 0.063], ["Se", 0.0303, 0.6983, 0.9949], ["Se", 0.0296, 0.6999, 0.1292], ["W", 0.1963, 0.1978, 0.063], ["Se", 0.8628, 0.8646, 0.9954], ["Se", 0.8637, 0.8641, 0.1299], ["W", 0.3646, 0.5315, 0.0629], ["Se", 0.0303, 0.1975, 0.9956], ["Se", 0.03, 0.1973, 0.1304], ["W", 0.5289, 0.8634, 0.0631], ["Se", 0.1971, 0.5315, 0.996], ["Se", 0.1981, 0.5321, 0.1293], ["W", 0.5301, 0.3639, 0.0628], ["Se", 0.1976, 0.0321, 0.9956], ["Se", 0.196, 0.0305, 0.1299], ["W", 0.6967, 0.6976, 0.0627], ["Se", 0.3634, 0.3645, 0.996], ["Se", 0.3638, 0.3644, 0.1302], ["W", 0.8645, 0.0313, 0.0631], ["Se", 0.53, 0.6978, 0.9957], ["Se", 0.5312, 0.698, 0.13], ["W", 0.6948, 0.1968, 0.0627], ["Se", 0.363, 0.8642, 0.9957], ["Se", 0.3627, 0.8639, 0.1304], ["W", 0.8637, 0.532, 0.0623], ["Se", 0.5291, 0.1969, 0.9955], ["Se", 0.5292, 0.1971, 0.1302], ["W", 0.0299, 0.8649, 0.0621], ["Se", 0.6964, 0.5309, 0.9955], ["Se", 0.6968, 0.5306, 0.1298], ["W", 0.0303, 0.3635, 0.0628], ["Se", 0.6974, 0.0313, 0.997], ["Se", 0.6964, 0.0306, 0.1301], ["Sc", 0.2404, 0.3587, 0.6644], ["O", 0.6623, 0.5425, 0.4718], ["O", 0.0746, 0.8987, 0.8621], ["O", 0.4347, 0.0541, 0.6122], ["O", 0.8421, 0.2274, 0.7347], ["Sc", 0.7461, 0.6811, 0.3288], ["O", 0.1036, 0.6071, 0.6499], ["O", 0.7031, 0.8102, 0.4269], ["O", 0.7686, 0.9648, 0.5835], ["O", 0.313, 0.139, 0.8149], ["Zr", 0.8479, 0.4885, 0.2802], ["Sc", 0.9815, 0.2229, 0.4408], ["O", 0.0351, 0.4213, 0.4317], ["Sc", 0.5778, 0.961, 0.5889], ["O", 0.0541, 0.0947, 0.596], ["Sc", 0.7661, 0.9225, 0.4967], ["O", 0.7258, 0.6984, 0.5605], ["O", 0.1974, 0.43, 0.3426], ["Sc", 0.8583, 0.6857, 0.5088], ["Zr", 0.1224, 0.0087, 0.3557], ["Zr", 0.9287, 0.1791, 0.5842], ["O", 0.0204, 0.885, 0.745], ["Zr", 0.3567, 0.3812, 0.3679], ["O", 0.0354, 0.3642, 0.5395], ["O", 0.8269, 0.1388, 0.3166], ["Sc", 0.7793, 0.9688, 0.3686], ["O", 0.6291, 0.0249, 0.6669], ["O", 0.7617, 0.9107, 0.792], ["Zr", 0.6527, 0.1401, 0.3213], ["O", 0.384, 0.6093, 0.2572], ["O", 0.7973, 0.6211, 0.2632], ["Zr", 0.3471, 0.8897, 0.3634], ["O", 0.5718, 0.0128, 0.77], ["O", 0.8669, 0.5155, 0.5618], ["O", 0.2196, 0.594, 0.4941], ["O", 0.9286, 0.8078, 0.3656], ["O", 0.1603, 0.1896, 0.7188], ["O", 0.4644, 0.6296, 0.5113], ["Sc", 0.5309, 0.5414, 0.5673], ["Zr", 0.015, 0.6882, 0.3781], ["O", 0.2652, 0.0571, 0.5298], ["O", 0.2827, 0.0224, 0.7211], ["Zr", 0.8154, 0.7944, 0.7443], ["O", 0.5379, 0.2479, 0.709], ["O", 0.1564, 0.249, 0.4773], ["Zr", 0.0104, 0.5119, 0.5013], ["Sc", 0.0826, 0.0586, 0.5106], ["Zr", 0.7226, 0.7983, 0.6292], ["O", 0.0353, 0.3097, 0.6493], ["O", 0.5292, 0.5683, 0.3532], ["Sc", 0.2211, 0.5681, 0.4024], ["Zr", 0.1733, 0.5295, 0.2765], ["Zr", 0.4622, 0.0299, 0.6916], ["O", 0.0615, 0.7278, 0.545], ["O", 0.9242, 0.8774, 0.4985], ["O", 0.5917, 0.3779, 0.602], ["O", 0.5641, 0.939, 0.351], ["O", 0.1565, 0.85, 0.3326], ["Sc", 0.2342, 0.8915, 0.5729], ["O", 0.9262, 0.1065, 0.5088], ["Sc", 0.5439, 0.6282, 0.44], ["Zr", 0.4074, 0.2172, 0.578], ["O", 0.3354, 0.0662, 0.3687], ["O", 0.3548, 0.8139, 0.5637], ["Sc", 0.4964, 0.6063, 0.7227], ["O", 0.0211, 0.0247, 0.2812], ["Sc", 0.5715, 0.8565, 0.815], ["Zr", 0.9581, 0.3989, 0.6992], ["O", 0.5301, 0.7661, 0.6115], ["O", 0.302, 0.4803, 0.5942], ["Zr", 0.9707, 0.6579, 0.6261], ["O", 0.2396, 0.8026, 0.7939], ["Zr", 0.2583, 0.6747, 0.7447], ["O", 0.4552, 0.0163, 0.2874], ["O", 0.4256, 0.6868, 0.782], ["O", 0.3096, 0.5567, 0.6915], ["Sc", 0.3514, 0.2208, 0.7371], ["O", 0.2968, 0.2073, 0.6398], ["O", 0.6974, 0.8193, 0.3106], ["Zr", 0.6388, 0.4529, 0.6855], ["Sc", 0.635, 0.1116, 0.4634], ["O", 0.1922, 0.736, 0.4163], ["O", 0.7472, 0.1806, 0.5764], ["O", 0.7844, 0.5205, 0.3593], ["O", 0.3006, 0.7067, 0.3252], ["O", 0.1618, 0.034, 0.4364], ["Sc", 0.0404, 0.2087, 0.305], ["Sc", 0.4973, 0.7354, 0.3276], ["O", 0.5418, 0.8802, 0.8876], ["O", 0.3302, 0.468, 0.4319], ["O", 0.0168, 0.5367, 0.2285], ["O", 0.1105, 0.8716, 0.6332], ["O", 0.8846, 0.9686, 0.6842], ["O", 0.4284, 0.7205, 0.4117], ["O", 0.2254, 0.2122, 0.3293], ["Zr", 0.2534, 0.4305, 0.5135], ["Sc", 0.7124, 0.3259, 0.5566], ["Zr", 0.0903, 0.0268, 0.6702], ["Zr", 0.1758, 0.9307, 0.7948], ["O", 0.651, 0.7948, 0.7069], ["Sc", 0.3272, 0.6678, 0.6216], ["Sc", 0.7598, 0.0344, 0.7233], ["O", 0.4238, 0.4079, 0.716], ["O", 0.6371, 0.2174, 0.3927], ["O", 0.7066, 0.3007, 0.2732], ["O", 0.9888, 0.0995, 0.3816], ["Zr", 0.3665, 0.1229, 0.4463], ["O", 0.5902, 0.9382, 0.5068], ["O", 0.3904, 0.3568, 0.5345], ["O", 0.7889, 0.3397, 0.4802], ["O", 0.8418, 0.7179, 0.6647], ["O", 0.7767, 0.0809, 0.433], ["O", 0.5748, 0.5761, 0.6472], ["O", 0.0803, 0.5089, 0.7559], ["O", 0.4211, 0.9719, 0.4448], ["O", 0.0236, 0.5494, 0.3284], ["O", 0.6778, 0.5921, 0.7498], ["O", 0.3545, 0.8192, 0.6851], ["O", 0.9157, 0.593, 0.4505], ["Zr", 0.6972, 0.4132, 0.4285], ["O", 0.089, 0.3463, 0.2486], ["O", 0.8298, 0.4717, 0.6749], ["Sc", 0.4002, 0.7847, 0.4854], ["O", 0.5371, 0.2111, 0.5059], ["O", 0.4679, 0.3204, 0.4126], ["H", 0.9952, 0.4725, 0.1996], ["H", 0.4181, 0.5712, 0.2313], ["H", 0.4115, 0.0602, 0.2704], ["H", 0.9397, 0.9502, 0.2666], ["H", 0.026, 0.9133, 0.8902], ["H", 0.6099, 0.0986, 0.7885], ["H", 0.6004, 0.9381, 0.9154], ["H", 0.3005, 0.1718, 0.8487]]}, "definitions": "The barrier for holes is the channel's valence edge less the insulator's, and that for electrons is the insulator's conduction edge less the channel's. By our own rule, the glass's valence edge passes over one filled level for every 20 anions, which in oxides usually puts it 0.2 to 0.7 eV under the highest, and with nitrogen can put it further. Its conduction edge passes over up to as many empty levels that are spread over fewer than ten atoms.", "run_times": ["r²SCAN and HSE06 on the channel in our DFT code, 2 runs (3 to 12 atoms): 24 to 45 s each on 16 vCPUs (AMD EPYC, Intel Xeon).", "melt, quench and vibrations of the glass with PET-MAD, 6 runs (99 atoms): 992 to 1,340 s each on 4 vCPUs (Intel Xeon).", "r²SCAN relaxation of the glass in our DFT code, 6 runs (99 atoms): 78 to 622 s each on 16 vCPUs (AMD EPYC, Intel Xeon).", "levels of the glass in our DFT code, once with HSE06 and twice with dielectric-dependent PBE0, 6 runs (99 atoms): 232 to 508 s each on 16 vCPUs (AMD EPYC, Intel Xeon).", "melt and quench of the film with PET-MAD, 16 runs (133 atoms): 1,274 to 2,651 s each on 4 vCPUs (AMD EPYC, Intel Xeon).", "relaxation of the sheet on the film with PET-MAD and D3, 16 runs (169 atoms): 392 to 756 s each on 4 vCPUs (AMD EPYC, Intel Xeon).", "r²SCAN+rVV10 relaxation of the stack in our DFT code, 16 runs (169 atoms): 79 to 287 s each on 16 vCPUs (AMD EPYC, Intel Xeon)."]}